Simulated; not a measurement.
{"title": "On NiF₂(110), one Ni atom takes 1 py", "sort": "ligand addition", "process": "A model of a step in thermal atomic layer etching. Materials and reagents are varied systematically, so this pair needn't be a known or workable etch.", "surface": "NiF₂(110). The reacting atom is one of the top Ni atoms, chosen for its low coordination. It starts with 5 F as neighbours, of which no F is terminal.", "notation": "Each energy is that of its equation's right side less the left, so it's negative where energy is released. What isn't in square brackets is a gas. py is pyridine.", "series": [{"series": "On fluorides and fluorinated surfaces, a metal atom takes 1 py", "what_changes": "the surface", "here": "NiF₂(110)"}, {"series": "On the (110) face of a rutile difluoride, a metal atom takes 1 py", "what_changes": "the compound", "here": "NiF₂"}, {"series": "On NiF₂(110), one Ni atom takes 1 of a neutral base", "what_changes": "the ligand", "here": "py"}, {"series": "On NiF₂(110), one Ni atom takes one py after another", "what_changes": "their number", "here": 1}], "method": {"slab": "The slab was cut from the crystal, at r²SCAN+rVV10's lattice, as a stoichiometric and nonpolar one whose ending the learned potential PET-MAD chose. Both its sides were relaxed in r²SCAN+rVV10 before its lowest atoms were held. Its ions start in high spin, in an antiferromagnetic order. The searches for lower electronic states keep that order, and no Hubbard U is used. For this record DFT relaxed all but the 30 held atoms of the slab's 108 (Ni₃₆F₇₂), in a periodic cell of 11.26 by 11.26 Å at 109° (1.20 nm²) that is 30 Å high.", "dft": "Plane-wave PAW DFT in our DFT code, with a cutoff of 570 eV (around which the plane waves fade out), the Γ point alone, Gaussian smearing of 0.02 eV and a dipole correction. Each gas is one molecule in a box, at the same cutoff. Structures were converged on r²SCAN+rVV10's own forces, to 0.03 eV/Å unless a doubt says otherwise, by our optimiser, in which a learned potential only chooses the next point. Each energy is then a single point with a search for lower electronic states, magnetic ones included. The values in HSE06-D3(BJ), rev-vdW-DF2, RPBE and ωB97M-V are such single points on r²SCAN+rVV10's structures, and not those methods' own minima or saddles. RPBE has no dispersion term, so can put a state that dispersion binds, as it does a large adsorbed molecule, far too high.", "search": "Each changed surface was searched with the potential PET-MAD-S 1.6, learned from r²SCAN without spin, with D3(BJ) added, in 144 to 528 relaxations from random starts, short hot dynamics, ligands placed anew and hops of anions. That potential was shown Mg in place of Ni, and Zn for the reacting atom. The lowest forms were then annealed and ranked again by a second learned potential, for further starts. Only forms in which every ligand is whole and bonded to the reacting atom, and no other metal atom has moved by over 1.6 Å, were counted. Those counts include a deeper search, from new starts and with more moves of anions, for the surface without its Ni atom and 2 F. The vacancy was also searched without the limit on moves. More starts were then made from these states' forms and their relatives' (with other ligands, or more or fewer, on this slab or a like one), and most were first relaxed and ranked with a second learned potential. Such a start led DFT to the given form of [the surface without its Ni atom and 2 F]. This record's counts and times leave out that ranking, and the starts that weren't kept. Molecules' shapes and spins were searched with the learned potential OrbMol-v2. DFT relaxed the lowest one or few of each, and its own lowest is given. A lower form may exist.", "crystal": "The bulk crystal is NiF₂ in the space group P4_2/mnm, relaxed in r²SCAN+rVV10, with a 5×5×7 mesh of k-points. It starts as an antiferromagnet, and its largest moment in μB ends at 1.8 in HSE06-D3(BJ), 1.6 in RPBE, 1.6 in rev-vdW-DF2, 1.7 in r²SCAN+rVV10 and 1.8 in ωB97M-V."}, "known_errors": ["This sort of step hasn't been checked against measurements on surfaces.", "A search with twice the effort and another seed led DFT to a form of one of the changed surfaces over 0.1 eV lower in 11 of 46 repeated cases (by up to 1.33 eV). Those repeats were made without any deeper search. On halides, slabs with 1.5 to 2.1 times the atoms changed 12 cases' energies by 0.076 eV on average (2.1% of their mean size), and by at most 0.22. VASP, on the same structures and where it found the same total moments, changed 26 cases' energies by 0.035 eV on average (1.3% of their mean size), and by at most 0.18. A finer k-mesh changed 24 cases' energies by 0.007 eV on average (0.2% of their mean size), and by at most 0.08.", "With two or more ligands on the atom, one search alone can miss a far lower form. ", "Molecules and crystals passed our check of the changes between like cases, against measured or tabulated enthalpies, which include the vibrations that these energies lack. r²SCAN+rVV10's mean errors, with their shares of the enthalpies' mean size, were 0.17 eV (5%) for 19 sublimations of halides, 0.10 eV (9%) for 13 gaseous dimers and adducts, 0.31 eV (33%) for 9 gas reactions that each exchange two to four F for Cl (half of it from InF₃ alone) and 0.33 eV (35%) for 4 reactions that form gaseous acetylacetonates. In the first two groups its values mostly lie above the enthalpies. On r²SCAN+rVV10's structures the four shares were 4, 8, 50 and 52% in HSE06-D3(BJ); 11, 10, 39 and 46% in rev-vdW-DF2; 43, 42, 41 and 53% in RPBE; 4, 5, 35 and 24% in ωB97M-V.", "Energies are electronic ones, extrapolated to no smearing, with no zero-point, thermal or entropy terms and no spin–orbit coupling. They hold for this slab and coverage, and the slab's size wasn't varied for this case.", "These are differences between minima. No barrier was calculated, nor any decomposition of the ligands, and each gas is the one written molecule, though some would condense or form larger ones."], "values": [{"quantity": "energy to take up the last ligand", "definition": "[the starting surface] + pyridine → [the surface with 1 py on its Ni atom]", "eV": {"r²SCAN+rVV10": -2.01, "HSE06-D3(BJ)": -1.83, "rev-vdW-DF2": -1.85, "RPBE": -0.95, "ωB97M-V": -1.91}, "agreement": "The 4 methods with dispersion agree on the sign, and span 0.18 eV, or 9% of r²SCAN+rVV10's value. RPBE, without dispersion, has the same sign as r²SCAN+rVV10."}, {"quantity": "energy for the atom to leave with its ligands", "definition": "[the surface with 1 py on its Ni atom] → [the surface without its Ni atom and 2 F] + NiF₂(py)", "eV": {"r²SCAN+rVV10": 5.97, "HSE06-D3(BJ)": 5.42, "rev-vdW-DF2": 4.57, "RPBE": 2.62, "ωB97M-V": 5.91}, "agreement": "The 4 methods with dispersion agree on the sign, and span 1.40 eV, or 23% of r²SCAN+rVV10's value. RPBE, without dispersion, has the same sign as r²SCAN+rVV10."}, {"quantity": "energy for the atom to leave as its plain halide", "definition": "[the starting surface] → [the surface without its Ni atom and 2 F] + NiF₂", "eV": {"r²SCAN+rVV10": 5.49, "HSE06-D3(BJ)": 5.05, "rev-vdW-DF2": 3.97, "RPBE": 2.62, "ωB97M-V": 5.47}, "agreement": "The 4 methods with dispersion agree on the sign, and span 1.52 eV, or 28% of r²SCAN+rVV10's value. RPBE, without dispersion, has the same sign as r²SCAN+rVV10."}, {"quantity": "energy of the whole removal from this site", "definition": "[the starting surface] + pyridine → [the surface without its Ni atom and 2 F] + NiF₂(py)", "eV": {"r²SCAN+rVV10": 3.96, "HSE06-D3(BJ)": 3.59, "rev-vdW-DF2": 2.71, "RPBE": 1.67, "ωB97M-V": 4.0}, "agreement": "The 4 methods with dispersion agree on the sign, and span 1.29 eV, or 33% of r²SCAN+rVV10's value. RPBE, without dispersion, has the same sign as r²SCAN+rVV10."}, {"quantity": "energy of the vacancy's healing", "definition": "[the surface without its Ni atom and 2 F] → [the surface without its Ni atom and 2 F, with its other metal atoms free to change sites]", "eV": {"HSE06-D3(BJ)": -0.96, "rev-vdW-DF2": -0.67, "RPBE": -0.61, "ωB97M-V": -1.03}}, {"quantity": "energy of the whole removal from the bulk crystal", "definition": "[one Ni atom's share of the bulk crystal] + pyridine → NiF₂(py)", "eV": {"r²SCAN+rVV10": 1.99, "HSE06-D3(BJ)": 1.77, "rev-vdW-DF2": 1.19, "RPBE": 0.58, "ωB97M-V": 2.01}, "agreement": "The 4 methods with dispersion agree on the sign, and span 0.82 eV, or 41% of r²SCAN+rVV10's value. RPBE, without dispersion, has the same sign as r²SCAN+rVV10."}], "notes": ["The energies of leaving and removal are to the vacancy at the atom's own site. Adding the energy of healing gives them once its neighbours have moved.", "HSE06-D3(BJ)'s values are less sure, since the program warned of the surface without its Ni atom and 2 F (dispersion reference change)."], "states": {"about": "All of these are r²SCAN+rVV10's, unless a key names another method. An atom's number is its place in the cell, and a bonded neighbour is any atom within about 1.3 times the sum of the covalent radii. Atoms' moments are Hirshfeld's. A slab's gap and edges are those of the whole thin slab at its k-points, surface states and underside included, so they aren't the material's own. Where a molecule has no bound empty level, its LUMO is a state of its box. The dipole is the whole cell's, and is positive where its positive end is on top. Numbers differ from state to state. Positions are those of the reacting atom, its ligands and their bonded neighbours, or of the atoms around a vacancy, with the vacuum along +z.", "each": [{"state": "the starting surface", "formula": "Ni₃₆F₇₂", "bonded_neighbours_Å": {"Ni36": "F79 1.94, F92 1.97, F89 1.97, F96 1.97, F82 1.97"}, "bonds_that_tie_it_to_the_surface_Å": {"Ni36": [1.94, 1.97, 1.97, 1.97, 1.97]}, "bader_charges_e": {"Ni36": 1.47}, "moments_muB": {"cell": 0.0, "Ni36": 1.75, "sizes on the other Ni": "1.72 to 1.75"}, "gap_eV": {"r²SCAN+rVV10": 1.68, "HSE06-D3(BJ)": 4.32}, "band_edges_from_the_vacuum_eV": {"r²SCAN+rVV10": {"highest_filled": -7.09, "lowest_empty": -5.41}, "HSE06-D3(BJ)": {"highest_filled": -8.61, "lowest_empty": -4.3}}, "dipole_e_Å": 0.01, "positions_Å": "Ni36 -0.57 4.46 13.76; F79 -0.59 4.43 11.82; F82 -2.53 4.34 13.92; F89 1.39 4.58 13.86; F92 -1.09 6.36 13.86; F96 -0.04 2.57 13.92"}, {"state": "the surface with 1 py on its Ni atom", "formula": "Ni₃₆C₅H₅NF₇₂", "other_starts_relaxed_by_dft_lie_higher_by_eV": [0.0, 0.0], "bonded_neighbours_Å": {"Ni36": "N109 2.01, F96 2.02, F92 2.02, F82 2.02, F89 2.02, F79 2.04"}, "bonds_that_tie_it_to_the_surface_Å": {"Ni36": [2.02, 2.02, 2.02, 2.02, 2.04]}, "ligands'_bonds_to_metal_atoms_Å": ["py: N109–Ni36 2.01"], "rise_from_its_starting_place_Å": 0.16, "bader_charges_e": {"Ni36": 1.43, "N109": -1.3, "sum over the ligands": 0.16}, "moments_muB": {"cell": 0.0, "Ni36": 1.71, "sizes on the other Ni": "1.72 to 1.75"}, "gap_eV": {"r²SCAN+rVV10": 1.62, "HSE06-D3(BJ)": 4.3}, "band_edges_from_the_vacuum_eV": {"r²SCAN+rVV10": {"highest_filled": -5.73, "lowest_empty": -4.11}, "HSE06-D3(BJ)": {"highest_filled": -7.29, "lowest_empty": -2.99}}, "positions_Å": "Ni36 -0.57 4.45 13.93; F79 -0.59 4.44 11.88; F82 -2.59 4.34 13.81; F89 1.44 4.57 13.78; F92 -1.12 6.39 13.81; F96 -0.02 2.51 13.84; N109 -0.56 4.45 15.94; C110 -1.69 4.22 16.63; C111 -1.72 4.20 18.01; C112 -0.55 4.44 18.72; C113 0.62 4.67 18.00; C114 0.57 4.68 16.62; H115 -2.58 4.01 16.06; H116 -2.66 4.01 18.52; H117 -0.54 4.43 19.80; H118 1.56 4.86 18.50; H119 1.46 4.89 16.04"}, {"state": "pyridine", "formula": "C₅H₅N", "bader_charges_e": {"N1": -1.24}}, {"state": "the surface without its Ni atom and 2 F", "formula": "Ni₃₅F₇₀", "other_starts_relaxed_by_dft_lie_higher_by_eV": [0.14, 0.14, 0.57], "bonded_neighbours_Å": {"F78": "Ni16 1.91, Ni18 1.91", "F91": "Ni27 1.89, Ni30 1.90", "F88": "Ni25 1.89, Ni35 1.90", "F81": "Ni21 1.89, Ni30 1.90", "F95": "Ni19 1.89, Ni35 1.90", "Ni27": "F91 1.89, F98 1.91, F92 1.96, F89 2.01, F90 2.06", "Ni25": "F88 1.89, F97 1.91, F86 1.96, F89 2.01, F87 2.06", "Ni21": "F81 1.89, F96 1.91, F83 1.96, F80 2.01, F82 2.06"}, "moments_muB": {"cell": -2.0, "sizes on the other Ni": "1.72 to 1.76"}, "gap_eV": {"r²SCAN+rVV10": 1.38, "HSE06-D3(BJ)": 4.0}, "dipole_e_Å": 0.45, "positions_Å": "Ni21 -3.81 2.78 13.78; Ni25 2.66 6.13 13.78; Ni27 -0.04 8.06 13.78; F78 -0.59 4.43 11.79; F81 -2.70 4.29 13.97; F88 1.55 4.61 13.94; F91 -1.11 6.51 13.94; F95 -0.04 2.39 13.97"}, {"state": "NiF₂(py)", "formula": "NiC₅H₅NF₂", "other_starts_relaxed_by_dft_lie_higher_by_eV": [0.25], "bonded_neighbours_Å": {"Ni1": "F2 1.76, F3 1.76, N4 1.98"}, "bader_charges_e": {"Ni1": 1.26, "F2": -0.71, "F3": -0.71, "N4": -1.3}, "moments_muB": {"molecule": 2.0, "Ni1": 1.67, "F2": 0.12, "F3": 0.12}, "homo_lumo_gap_eV": {"r²SCAN+rVV10": 2.13, "HSE06-D3(BJ)": 4.9}, "positions_Å": "Ni1 7.33 10.18 6.76; F2 8.18 11.69 6.46; F3 6.10 8.91 6.82; N4 8.78 9.22 7.72; C5 9.96 9.83 7.92; C6 10.99 9.19 8.59; C7 10.80 7.89 9.05; C8 9.57 7.28 8.83; C9 8.58 7.98 8.16; H10 10.04 10.83 7.54; H11 11.93 9.70 8.74; H12 11.59 7.37 9.57; H13 9.38 6.27 9.18; H14 7.60 7.56 7.96"}, {"state": "NiF₂", "formula": "NiF₂", "bonded_neighbours_Å": {"Ni1": "F3 1.70, F2 1.70"}, "bader_charges_e": {"Ni1": 1.26, "F3": -0.63}, "moments_muB": {"molecule": 2.0, "Ni1": 1.64, "F2": 0.18, "F3": 0.18}}, {"state": "the surface without its Ni atom and 2 F, with its other metal atoms free to change sites", "formula": "Ni₃₅F₇₀", "other_starts_relaxed_by_dft_lie_higher_by_eV": [0.0], "bonded_neighbours_Å": {"Ni27": "F91 1.92, F78 1.94, F81 1.98, F99 1.99, F97 2.00", "F78": "Ni27 1.94, Ni16 2.00, Ni18 2.00", "F91": "Ni27 1.92, Ni30 1.92", "F81": "Ni30 1.97, Ni27 1.98, Ni21 2.00", "Ni35": "F74 1.94, F85 1.96, F99 1.96, F93 1.99, F97 1.99", "Ni19": "F95 1.92, F98 1.96, F80 2.02, F94 2.04, F64 2.05, F99 2.05", "Ni25": "F89 1.89, F88 1.92, F86 1.97, F87 2.02, F97 2.03", "F88": "Ni25 1.92, Ni23 1.96"}, "moments_muB": {"cell": -2.0, "sizes on the other Ni": "1.72 to 1.77"}, "gap_eV": {"r²SCAN+rVV10": 1.51, "HSE06-D3(BJ)": 4.19}, "dipole_e_Å": 0.5}]}, "run_times": ["r²SCAN+rVV10 relaxation in our DFT code, with the learned potential PET-MAD choosing the steps, 10 runs (105 to 119 atoms): 235 to 972 s each on 16 vCPUs (AMD EPYC, AMD EPYC 9755, Intel Xeon).", "r²SCAN+rVV10 single point in our DFT code, with a search for lower electronic states, 10 runs (105 to 119 atoms): 169 to 393 s each on 16 vCPUs (AMD EPYC, AMD EPYC 9755, Intel Xeon).", "search for low forms with the learned potential PET-MAD and D3(BJ), 6 runs (105 to 119 atoms): 1,240 to 3,221 s each on 16 vCPUs (AMD EPYC, Intel Xeon).", "rev-vdW-DF2 single point in our DFT code, with a search for lower electronic states, 4 runs (105 to 119 atoms): 124 to 698 s each on 16 vCPUs (AMD EPYC, AMD EPYC 9755, Intel Xeon).", "RPBE single point in our DFT code, with a search for lower electronic states, 4 runs (105 to 119 atoms): 66 to 412 s each on 16 vCPUs (AMD EPYC 9755, AMD EPYC 9R45, Intel Xeon).", "HSE06-D3(BJ) single point in our DFT code, with a search for lower electronic states, 2 runs (105 to 108 atoms): 355 to 1,352 s each on 16 vCPUs (AMD EPYC, Intel Xeon).", "ωB97M-V single point in our DFT code, with a search for lower electronic states, 2 runs (105 to 108 atoms): 1,122 to 6,798 s each on 16 vCPUs (AMD EPYC, Intel Xeon).", "anneals by molecular dynamics, and relaxations with a learned potential, and not DFT, 3 runs (105 to 119 atoms): 93 to 120 s each on one shared H100.", "HSE06-D3(BJ) single point in our DFT code, with a search for lower electronic states, 2 runs (105 to 119 atoms): 24 to 27 s each on one H100.", "ωB97M-V single point in our DFT code, with a search for lower electronic states, 2 runs (105 to 119 atoms): 47 to 55 s each on one H100.", "search for a molecule's low forms with the learned potential OrbMol-v2, 3 runs (3 to 14 atoms): 18 to 45 s each on 8 vCPUs (AMD EPYC, Intel Xeon).", "r²SCAN+rVV10 relaxation of a molecule in our DFT code, with the learned potential OrbMol-v2 choosing the steps, 4 runs (3 to 14 atoms): 31 to 208 s each on 16 vCPUs (AMD EPYC, Intel Xeon).", "r²SCAN+rVV10 single point of a molecule in our DFT code, with a search for lower electronic states, 2 runs (3 to 11 atoms): 74 to 92 s each on 8 vCPUs (AMD EPYC).", "rev-vdW-DF2 single point of a molecule in our DFT code, with a search for lower electronic states, 2 runs (3 to 11 atoms): 30 s each on 8 vCPUs (AMD EPYC).", "RPBE single point of a molecule in our DFT code, with a search for lower electronic states, 2 runs (3 to 11 atoms): 16 to 20 s each on 8 vCPUs (AMD EPYC).", "HSE06-D3(BJ) single point of a molecule in our DFT code, with a search for lower electronic states (11 atoms): 37 s on 8 vCPUs (AMD EPYC).", "ωB97M-V single point of a molecule in our DFT code, with a search for lower electronic states (11 atoms): 92 s on 8 vCPUs (AMD EPYC).", "r²SCAN+rVV10 single point of a molecule in our DFT code, with a search for lower electronic states, 2 runs (14 atoms): 128 to 215 s each on 16 vCPUs (AMD EPYC 9755).", "rev-vdW-DF2 single point of a molecule in our DFT code, with a search for lower electronic states (14 atoms): 58 s on 16 vCPUs (Intel Xeon 6975P-C).", "RPBE single point of a molecule in our DFT code, with a search for lower electronic states (14 atoms): 40 s on 16 vCPUs (Intel Xeon).", "HSE06-D3(BJ) single point of a molecule in our DFT code, with a search for lower electronic states (14 atoms): 18 s on one H100.", "ωB97M-V single point of a molecule in our DFT code, with a search for lower electronic states (14 atoms): 34 s on one H100.", "HSE06-D3(BJ) single point of a molecule in our DFT code, with a search for lower electronic states (3 atoms): 16 s on one H200.", "ωB97M-V single point of a molecule in our DFT code, with a search for lower electronic states (3 atoms): 18 s on one H200.", "r²SCAN+rVV10 single point of the bulk crystal in our DFT code, with a search for lower electronic states (6 atoms): 13 s on 16 vCPUs (Intel Xeon).", "rev-vdW-DF2 single point of the bulk crystal in our DFT code, with a search for lower electronic states (6 atoms): 5 s on 16 vCPUs (AMD EPYC).", "RPBE single point of the bulk crystal in our DFT code, with a search for lower electronic states (6 atoms): 11 s on 16 vCPUs (AMD EPYC).", "HSE06-D3(BJ) single point of the bulk crystal in our DFT code, with a search for lower electronic states (6 atoms): 12 s on one H100.", "ωB97M-V single point of the bulk crystal in our DFT code, with a search for lower electronic states (6 atoms): 13 s on one H100."]}